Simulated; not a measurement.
{"formula": "Sc3Cu4Si4", "space_group": "Immm", "property": "electron–phonon coupling and superconductivity", "method": {"name": "Harmonic phonons and their coupling to the electrons by linear response in r²SCAN, without spin–orbit coupling, and then the isotropic Eliashberg equations, with an assumed μ* of 0.13, the conventional value (arXiv:cond-mat/9604124), which we take at the phonons' root mean square energy", "program": "dft", "known_error": "In our tests on 39 superconductors it gave 0.3 to 5.5 times the measured transition temperature, and typically 1.3 times, on 20 its λ was typically 1.5 times the value inferred from experiment, and a few metals that hardly superconduct, or don't, got transitions of up to 12 K."}, "notes": ["The mesh of phonons stands for a supercell 12 Å wide. The electrons' smearing of 0.4 eV, with which the phonons were calculated, can hide a weak charge-density wave. For the sums over the Fermi surface, the phonons and their coupling were interpolated onto a much denser mesh.", "A transition temperature of zero means that none was found down to 0.1 K."], "caution": "Some of these results are doubtful; see the notes after them.", "structure": {"cell": {"a": 3.941, "b": 6.388, "c": 13.025}, "sites": [["Sc", "2a", 0, 0, 0], ["Sc", "4j", 0.5, 0, 0.3735], ["Cu", "8l", 0, 0.3059, 0.3283], ["Si", "4h", 0, 0.1871, 0.5], ["Si", "4i", 0, 0, 0.2167]], "relaxed_in": "r²SCAN", "starting_structure": "a calculated one from the Materials Project"}, "values": {"electron_phonon_coupling_lambda": 0.14, "lambda_by_the_element_that_moves": {"Sc": 0.04, "Cu": 0.06, "Si": 0.05}, "three_lowest_branches_share_of_lambda_percent": 16, "most_strongly_coupled_share_of_the_zone_that_gives_half_of_lambda_percent": 32, "superconducting_temperature_K": 0.0, "superconducting_temperature_at_other_mu_star_K": {"0.10": 0, "0.16": 0}, "superconducting_temperature_anisotropic_K": 0.0, "sommerfeld_coefficient_with_phonon_enhancement_mJ_per_K2_per_mol_of_formula_units": 5.8, "states_of_both_spins_at_fermi_level_per_eV_per_atom": 0.2, "plasma_energy_eV": 3.2, "root_mean_square_fermi_speed_1e6_m_per_s": 0.54, "coupling_weighted_logarithmic_mean_phonon_energy_meV": 23, "coupling_weighted_root_mean_square_phonon_energy_meV": 28, "lambda_times_mean_square_phonon_energy_meV2": 110, "phonon_energy_below_which_half_of_lambda_lies_meV": 25, "highest_phonon_energy_meV": 52}, "ground_state": {"method": "r²SCAN", "program": "dft", "energy_above_hull_meV_per_atom": 0, "magnetic_order": "none"}, "notes_on_the_results": {"notes": ["With an eighth of the points on the mesh for the Fermi surface, λ comes out 3% higher. The full mesh's density of states is within 3% of the converged one. The phonons' own mesh wasn't refined. The phonons were calculated directly at none of the wavevectors that would double the primitive cell, so an instability there could be missed."]}, "run_times": {"this_property": ["r²SCAN single point, 2 runs (11 atoms): 5 s (72 k-points) and 29 s (512 k-points) on 4 vCPUs.", "r²SCAN relaxation (11 atoms, 240 k-points, 3 steps): 21 s on 4 vCPUs (Intel Xeon 6975P-C).", "r²SCAN DFPT electron–phonon coupling with its ground state, Boltzmann resistivity and Eliashberg equations (11 atoms, 243 k-points, 9-point q-mesh, 4,608-point fine k- and q-mesh): 2.4 h on 60 vCPUs (Intel Xeon).", "Together these used 142 vCPU-hours."]}}